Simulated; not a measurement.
{"formula": "ErAgPb", "space_group": "P-62m", "property": "Seebeck coefficient against doping and temperature", "of": {"carriers": "electrons"}, "method": {"name": "Boltzmann equation at a constant relaxation time, on r²SCAN's bands with spin–orbit coupling", "program": "VASP 6.6.1 and BoltzTraP2 26.3.1", "known_error": "In our tests on six undoped semimetals at 300 K, it had the wrong sign in four, and missed the measured coefficients by 9 to 177 μV/K. In later tests with our DFT code on ScAs and WSi₂, whose bands overlap by over 1 eV, it had the right signs, and missed their small coefficients by up to 7 μV/K. Our only test on a doped crystal whose bands overlap by over 0.1 eV in r²SCAN was Cu₃SbSe₄, which is really a semiconductor, and there it missed measured coefficients by up to 340 μV/K."}, "notes": ["The bands are VASP's, with its own PAW files, since our DFT code can't give spin–orbit coupling with the PAW files that we made to hold 4f in the core. So their gap without the coupling can differ from the ground state's.", "BoltzTraP2 interpolated the bands from 592 k-points that symmetry leaves distinct, and misses further points near the edges by about 1 meV.", "Each mass is that of one parabolic band with as many electrons and the same conductivity or Seebeck coefficient. Those are of the electrons alone, and count the undoped crystal's own among them.", "The values without an axis are for grains of all orientations side by side.", "While one sign of carrier conducts, the coefficient depends on how the relaxation time changes with energy, and not on its length. The second set of values has scattering in proportion to the density of states, which in doped crystals missed measurements by more, nearly always falling short, and sometimes had the wrong sign. Among undoped semimetals it had the measured sign in CoSi, NbP, NbAs, TaAs and ScAs, but on r²SCAN's bands not in Fe₂VAl.", "Doping only moves the Fermi level in the static crystal's bands, which is crude at 10²¹ per cm³. Phonon drag and polarons are left out, and whether the crystal can be so doped or so heated isn't calculated.", "The remaining notes are on the crystal's structure and ground state.", "A real form can lie above another if it is made at high pressure or temperature. DFT can also misrank two forms, as r²SCAN puts rutile above anatase, and hcp Co above bcc.", "Er is calculated as trivalent, with its 4f electrons held in the core, so their moment and levels are left out. Its PAW file is pslibrary's, regenerated with an added f projector that was set by agreement with VASP.", "The ground state's values with spin–orbit coupling are our DFT code's without it, plus the changes that VASP finds in r²SCAN, since our DFT code can't add it with our PAW files that hold 4f electrons in the core."], "caution": "Some of these results are doubtful; see the notes after them.", "values": {"net_doping_per_cm3": [1e+18, 1e+19, 1e+20, 1e+21], "seebeck_coefficient_microvolt_per_K": {"300 K": [-14, -14, -14, -9], "600 K": [-12, -12, -16, -21], "900 K": [-4, -4, -9, -27]}, "seebeck_coefficient_with_scattering_by_density_of_states_microvolt_per_K": {"300 K": [-8, -8, -9, -2], "600 K": [-14, -14, -16, -4], "900 K": [-12, -12, -13, -2]}, "seebeck_coefficient_by_axis_microvolt_per_K": {"a": {"300 K": [-6, -6, -4, -2], "600 K": [3, 3, 1, -15], "900 K": [15, 15, 11, -22]}, "c": {"300 K": [-19, -20, -22, -11], "600 K": [-22, -23, -27, -24], "900 K": [-17, -17, -22, -30]}}, "conductivity_over_relaxation_time_1e18_per_ohm_m_s": {"300 K": [38, 38, 40, 53], "600 K": [40, 40, 41, 53], "900 K": [43, 43, 44, 53]}, "conductivity_over_relaxation_time_by_axis_1e18_per_ohm_m_s": {"a": {"300 K": [25, 25, 25, 23], "600 K": [25, 25, 25, 25], "900 K": [26, 26, 26, 27]}, "c": {"300 K": [65, 65, 68, 110], "600 K": [70, 71, 73, 110], "900 K": [78, 78, 79, 100]}}, "undoped_seebeck_coefficient_microvolt_per_K": {"300 K": -14, "600 K": -12, "900 K": -4}, "undoped_seebeck_coefficient_with_scattering_by_density_of_states_microvolt_per_K": {"300 K": -8, "600 K": -14, "900 K": -12}, "undoped_seebeck_coefficient_by_axis_microvolt_per_K": {"a": {"300 K": -6, "600 K": 3, "900 K": 15}, "c": {"300 K": -19, "600 K": -22, "900 K": -17}}, "undoped_conductivity_over_relaxation_time_1e18_per_ohm_m_s": {"300 K": 38, "600 K": 40, "900 K": 43}, "undoped_conductivity_over_relaxation_time_by_axis_1e18_per_ohm_m_s": {"a": {"300 K": 25, "600 K": 25, "900 K": 26}, "c": {"300 K": 65, "600 K": 70, "900 K": 78}}, "undoped_carriers_of_each_sign_per_cm3": {"300 K": 2.3e+20, "600 K": 2.8e+20, "900 K": 3.6e+20}, "fermi_level_above_the_conduction_band_bottom_eV": {"300 K": [0.13, 0.13, 0.15, 0.33], "600 K": [0.13, 0.13, 0.15, 0.32], "900 K": [0.13, 0.13, 0.15, 0.31]}, "conductivity_mass_in_electron_masses": {"300 K": [0.29, 0.29, 0.31, 0.61], "600 K": [0.35, 0.35, 0.37, 0.62], "900 K": [0.43, 0.43, 0.45, 0.66]}, "seebeck_mass_in_electron_masses": {"300 K": [0.74, 0.74, 0.72, 0.42], "600 K": [0.72, 0.72, 0.7, 0.56], "900 K": [0.71, 0.7, 0.7, 0.62]}, "highest_power_factor_over_relaxation_time_1e10_W_per_m_K2_s": {"300 K": 0.89, "600 K": 2.3, "900 K": 3.9}, "doping_at_that_power_factor_per_cm3": {"300 K": 2e+20, "600 K": 1e+21, "900 K": 1e+21}, "seebeck_coefficient_at_that_power_factor_microvolt_per_K": {"300 K": -15, "600 K": -21, "900 K": -27}, "overlap_of_these_bands_eV": 0.62}, "structure": {"cell": {"a": 7.456, "c": 4.486}, "sites": [["Er", "3f", 0.4267, 0, 0], ["Ag", "3g", 0.7527, 0, 0.5], ["Pb", "1a", 0, 0, 0], ["Pb", "2d", "1/3", "2/3", 0.5]], "relaxed_in": "r²SCAN", "starting_structure": "a calculated one from the Materials Project"}, "ground_state": {"method": "r²SCAN", "program": "our DFT code", "energy_above_hull_meV_per_atom": 23, "magnetic_order_without_4f_moments": "none"}, "notes_on_the_results": {"notes": ["The undoped crystal's own electrons and holes change the coefficient by 10 μV/K or more up to 10²⁰ per cm³ at 300 K, up to 10²¹ at 600 K and up to 10²¹ at 900 K, and the second set's often at heavier doping and lower temperature too. Those values hang on the overlap, and on giving electrons and holes the same relaxation time. r²SCAN can close a real gap. In our DFT code and without spin–orbit coupling, HSE06 gives these bands no gap.", "The bands have an overlap of 0.62 eV, against an overlap of 0.42 eV without spin–orbit coupling. A narrow gap or an overlap can change much with the method, and these results with it. The 4f electrons of Er are held in the core. That leaves out their moments, which would scatter the carriers, and their levels, which may lie in the gap and trap them.", "Within 0.3 eV of their bottom, the conduction bands have minima at a point near k = (0.22, 0.22, 0) (6 valleys). Here k is in the reciprocal axes of the conventional cell. Valleys with a barrier of under 15 meV between them count as one.", "If the real crystal has a gap, even HSE06 may leave it too narrow or closed, since the structure was relaxed without one, which can move the bonds that set it.", "The undoped values hang on the overlap, and the coefficient above all on the assumption that electrons and holes have the same relaxation time.", "The highest power factor is sought among the dopings of 10¹⁷ to 10²¹ per cm³ that give the coefficient the carriers' own sign, and leave the Fermi level within 0.5 eV of the overlap. At 600 and 900 K it is still rising at one of those limits. At 300, 600 and 900 K its coefficient is under 100 μV/K in size, so the carriers' own conduction of heat would leave a poor thermoelectric.", "The remaining notes are on the crystal's structure and ground state.", "The crystal lies 23 meV per atom above another structure of this formula, one built by analogy with a form of HoAgPb, in space group P6_3mc."]}, "run_times": {"this_property": ["VASP, r²SCAN single point, 2 runs (9 atoms): 2.9 min (36 k-points, light settings) and 6.2 min (243 k-points) on 4 vCPUs.", "VASP, r²SCAN single point with band energies (9 atoms, 243 k-points, bands at 280 k-points): 14 min on 16 vCPUs (Intel Xeon).", "VASP, r²SCAN+SOC single point with band energies, 4 runs (9 atoms, 324 k-points): from 45 min (bands at 25 k-points) to 2.3 h (bands at 242 k-points) on 16 vCPUs, summing to 5.8 h.", "BoltzTraP2, band interpolation and Boltzmann transport (9 atoms, 22 bands, 592 irreducible k-points): 41 s on 4 vCPUs (AMD EPYC).", "BoltzTraP2, band interpolation and search for valleys (9 atoms, 22 bands, 592 irreducible k-points): 24 s on 4 vCPUs (AMD EPYC).", "Together these used 97 vCPU-hours."]}}